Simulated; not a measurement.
{"material": "amorphous Nb₀.₇La₀.₃O₂.₂ on 4H-SiC", "family": "amorphous insulators on GaN and silicon carbide", "design": {"channel": "4H-SiC", "host": "Nb", "guest": "La", "share": 0.3, "nitrogen": 0}, "what": "one periodic stack of amorphous Nb₀.₇La₀.₃O₂.₂ and 4H-SiC(0001), with two interfaces", "formula": "La9Nb21C120H24O78Si120", "method": "Quenched from the melt with the learned potential PET-MAD, and partly relaxed in r²SCAN with the channel's inner planes held. The barriers use this stack's line-up, HSE06 edges for the channel, and dielectric-dependent PBE0 edges for the vibrating glass. The channel is two mirrored halves, whose backs are capped with hydrogen and face each other across a gap.", "check_against_measurements": {"summary": "Barriers for holes were compared with 18 photoemission values from three groups, mostly of simple oxides on GaN. A change of insulator within one group's values was 0.63 eV off, against 1.03 eV for predicting no change, but among the metal oxides alone it was hardly better than predicting no change. Barriers for electrons failed the same check (1.6 eV off, no better than no change), and oxynitrides, the interface's own dipole and the other properties are unchecked.", "properties": {"barrier for holes": {"bar": "missed, with an error in a change of 0.63 eV, where 0.5 was allowed and predicting no change gives 1.03", "least_change_taken_as_resolved": "0.65 eV"}}, "failed": {"barrier for electrons": "an error in a change of 1.63 eV, against a bar of 0.50 and 1.60 for predicting no change"}}, "known_limit": "Against 12 measured cases on GaN and SiC, ten of this method's conduction edges were within about 0.8 eV, as often high as low. MgO's was about 3 eV too low, and that of an oxide of Al and Ti 1.5 eV too high. So a change in the barrier for electrons between insulators was no better than predicting none.", "caveats": ["By our own rule, a cell is partly crystallised if its cations' strongest Bragg peak is over half a perfect crystal's. Glassy ones have 0.15 to 0.4 of it, and some lie between.", "The hybrid's gaps of these glasses can miss those of real films by about 2 eV either way. Silica's is 9.9 eV against a measured 8.9 (Afanas'ev and Stesmans, 2000), and MgO's barriers on GaN are 2.3 eV for holes and 0.1 for electrons, against a measured 1.2 and 2.8 (Supardan and colleagues, 2019)."], "quench_ps": 14.1, "partly_crystallised": false, "strongest_bragg_peak_of_the_cations": 0.215, "barriers_ev": {"electrons": -0.216, "holes": 2.482}, "r2scan_gap_at_one_k_point_ev": 1.759, "largest_force_left_ev_angstrom": 0.136, "structure_from_learned_potential": {"lattice_angstrom": [[9.228, 5.328, 0.0], [-9.228, 5.328, 0.0], [0.0, 0.0, 46.122]], "sites_fractional": [["Si", 0.9992, 0.4975, 0.5933], ["Si", 0.1658, 0.833, 0.5946], ["Si", 0.0014, 0.9996, 0.5938], ["Si", 0.161, 0.3303, 0.5921], ["Si", 0.3323, 0.6709, 0.5948], ["Si", 0.3308, 0.1689, 0.595], ["Si", 0.4916, 0.4973, 0.5959], ["Si", 0.669, 0.8426, 0.5964], ["Si", 0.5008, 0.0011, 0.5946], ["Si", 0.666, 0.3357, 0.5935], ["Si", 0.8357, 0.6668, 0.5941], ["Si", 0.833, 0.1699, 0.5925], ["C", 0.1646, 0.6667, 0.5807], ["C", 0.333, 0.0016, 0.5816], ["C", 0.1662, 0.1664, 0.5796], ["C", 0.3297, 0.5015, 0.5809], ["C", 0.5007, 0.8349, 0.5807], ["C", 0.4986, 0.3347, 0.5812], ["C", 0.665, 0.6682, 0.5838], ["C", 0.8353, 0.0026, 0.5806], ["C", 0.6648, 0.1683, 0.5803], ["C", 0.8333, 0.5002, 0.5799], ["C", 0.9998, 0.8323, 0.5802], ["C", 0.9983, 0.3339, 0.5789], ["Si", 0.1663, 0.6668, 0.5397], ["Si", 0.3332, 0.0003, 0.5402], ["Si", 0.1666, 0.1663, 0.5393], ["Si", 0.333, 0.5007, 0.5399], ["Si", 0.5003, 0.8335, 0.54], ["Si", 0.4995, 0.3335, 0.5399], ["Si", 0.666, 0.6671, 0.5409], ["Si", 0.8336, 0.0002, 0.5397], ["Si", 0.6659, 0.1668, 0.5395], ["Si", 0.8334, 0.5001, 0.5393], ["Si", 0.0, 0.8329, 0.5396], ["Si", 0.9997, 0.3334, 0.5388], ["C", 0.1667, 0.5, 0.526], ["C", 0.3333, 0.8333, 0.526], ["C", 0.1667, 1.0, 0.526], ["C", 0.3333, 0.3333, 0.526], ["C", 0.5, 0.6667, 0.526], ["C", 0.5, 0.1667, 0.526], ["C", 0.6667, 0.5, 0.526], ["C", 0.8333, 0.8333, 0.526], ["C", 0.6667, 1.0, 0.526], ["C", 0.8333, 0.3333, 0.526], ["C", 0.0, 0.6667, 0.526], ["C", 0.0, 0.1667, 0.526], ["Si", 0.1667, 0.5, 0.485], ["Si", 0.3333, 0.8333, 0.485], ["Si", 0.1667, 1.0, 0.485], ["Si", 0.3333, 0.3333, 0.485], ["Si", 0.5, 0.6667, 0.485], ["Si", 0.5, 0.1667, 0.485], ["Si", 0.6667, 0.5, 0.485], ["Si", 0.8333, 0.8333, 0.485], ["Si", 0.6667, 1.0, 0.485], ["Si", 0.8333, 0.3333, 0.485], ["Si", 0.0, 0.6667, 0.485], ["Si", 0.0, 0.1667, 0.485], ["C", 0.1667, 0.6667, 0.4713], ["C", 0.3333, 0.0, 0.4713], ["C", 0.1667, 0.1667, 0.4713], ["C", 0.3333, 0.5, 0.4713], ["C", 0.5, 0.8333, 0.4713], ["C", 0.5, 0.3333, 0.4713], ["C", 0.6667, 0.6667, 0.4713], ["C", 0.8333, 0.0, 0.4713], ["C", 0.6667, 0.1667, 0.4713], ["C", 0.8333, 0.5, 0.4713], ["C", 0.0, 0.8333, 0.4713], ["C", 0.0, 0.3333, 0.4713], ["Si", 0.1667, 0.6667, 0.4304], ["Si", 0.3333, 0.0, 0.4304], ["Si", 0.1667, 0.1667, 0.4304], ["Si", 0.3333, 0.5, 0.4304], ["Si", 0.5, 0.8333, 0.4304], ["Si", 0.5, 0.3333, 0.4304], ["Si", 0.6667, 0.6667, 0.4304], ["Si", 0.8333, 0.0, 0.4304], ["Si", 0.6667, 0.1667, 0.4304], ["Si", 0.8333, 0.5, 0.4304], ["Si", 0.0, 0.8333, 0.4304], ["Si", 0.0, 0.3333, 0.4304], ["C", 1.0, 0.5, 0.4169], ["C", 0.1667, 0.8333, 0.4169], ["C", 0.0, 0.0, 0.4169], ["C", 0.1667, 0.3333, 0.4169], ["C", 0.3333, 0.6667, 0.4169], ["C", 0.3333, 0.1667, 0.4169], ["C", 0.5, 0.5, 0.4169], ["C", 0.6667, 0.8333, 0.4169], ["C", 0.5, 1.0, 0.4169], ["C", 0.6667, 0.3333, 0.4169], ["C", 0.8333, 0.6667, 0.4169], ["C", 0.8333, 0.1667, 0.4169], ["Si", 1.0, 0.5, 0.3758], ["Si", 0.1667, 0.8333, 0.3758], ["Si", 0.0, 0.0, 0.3758], ["Si", 0.1667, 0.3333, 0.3758], ["Si", 0.3333, 0.6667, 0.3758], ["Si", 0.3333, 0.1667, 0.3758], ["Si", 0.5, 0.5, 0.3758], ["Si", 0.6667, 0.8333, 0.3758], ["Si", 0.5, 1.0, 0.3758], ["Si", 0.6667, 0.3333, 0.3758], ["Si", 0.8333, 0.6667, 0.3758], ["Si", 0.8333, 0.1667, 0.3758], ["C", 0.1667, 0.6667, 0.3621], ["C", 0.3333, 0.0, 0.3621], ["C", 0.1667, 0.1667, 0.3621], ["C", 0.3333, 0.5, 0.3621], ["C", 0.5, 0.8333, 0.3621], ["C", 0.5, 0.3333, 0.3621], ["C", 0.6667, 0.6667, 0.3621], ["C", 0.8333, 0.0, 0.3621], ["C", 0.6667, 0.1667, 0.3621], ["C", 0.8333, 0.5, 0.3621], ["C", 0.0, 0.8333, 0.3621], ["C", 0.0, 0.3333, 0.3621], ["H", 0.1667, 0.6667, 0.3389], ["H", 0.3333, 0.0, 0.3389], ["H", 0.1667, 0.1667, 0.3389], ["H", 0.3333, 0.5, 0.3389], ["H", 0.5, 0.8333, 0.3389], ["H", 0.5, 0.3333, 0.3389], ["H", 0.6667, 0.6667, 0.3389], ["H", 0.8333, 0.0, 0.3389], ["H", 0.6667, 0.1667, 0.3389], ["H", 0.8333, 0.5, 0.3389], ["H", 0.0, 0.8333, 0.3389], ["H", 0.0, 0.3333, 0.3389], ["Si", 0.0022, 0.4985, 0.9997], ["Si", 0.1668, 0.8312, 0.0004], ["Si", 0.0029, 0.0025, 0.0001], ["Si", 0.1621, 0.3322, 0.9999], ["Si", 0.3366, 0.6674, 0.9998], ["Si", 0.3399, 0.1715, 0.9985], ["Si", 0.5072, 0.5049, 0.0003], ["Si", 0.6734, 0.8355, 0.9998], ["Si", 0.5006, 0.0032, 0.9983], ["Si", 0.6682, 0.3324, 1.0], ["Si", 0.8353, 0.6687, 0.9993], ["Si", 0.8311, 0.1638, 0.9993], ["C", 0.1688, 0.6657, 0.0136], ["C", 0.3333, 0.0009, 0.0124], ["C", 0.1706, 0.1686, 0.0125], ["C", 0.3341, 0.4998, 0.0129], ["C", 0.503, 0.8356, 0.0122], ["C", 0.5034, 0.3353, 0.0137], ["C", 0.6719, 0.6698, 0.0141], ["C", 0.8371, 0.0019, 0.0139], ["C", 0.6663, 0.1657, 0.0136], ["C", 0.8358, 0.5016, 0.0122], ["C", 0.0017, 0.8342, 0.0132], ["C", 0.9971, 0.3318, 0.0137], ["Si", 0.1671, 0.6663, 0.0546], ["Si", 0.3335, 0.0005, 0.0541], ["Si", 0.1676, 0.1671, 0.0542], ["Si", 0.3333, 0.5, 0.0542], ["Si", 0.5006, 0.834, 0.054], ["Si", 0.5004, 0.3333, 0.0545], ["Si", 0.6679, 0.6673, 0.0547], ["Si", 0.834, 0.0004, 0.0546], ["Si", 0.6664, 0.1662, 0.0544], ["Si", 0.8336, 0.5002, 0.0541], ["Si", 0.0, 0.8335, 0.0545], ["Si", 0.9992, 0.333, 0.0545], ["C", 0.1667, 0.5, 0.0681], ["C", 0.3333, 0.8333, 0.0681], ["C", 0.1667, 1.0, 0.0681], ["C", 0.3333, 0.3333, 0.0681], ["C", 0.5, 0.6667, 0.0681], ["C", 0.5, 0.1667, 0.0681], ["C", 0.6667, 0.5, 0.0681], ["C", 0.8333, 0.8333, 0.0681], ["C", 0.6667, 1.0, 0.0681], ["C", 0.8333, 0.3333, 0.0681], ["C", 0.0, 0.6667, 0.0681], ["C", 0.0, 0.1667, 0.0681], ["Si", 0.1667, 0.5, 0.1092], ["Si", 0.3333, 0.8333, 0.1092], ["Si", 0.1667, 1.0, 0.1092], ["Si", 0.3333, 0.3333, 0.1092], ["Si", 0.5, 0.6667, 0.1092], ["Si", 0.5, 0.1667, 0.1092], ["Si", 0.6667, 0.5, 0.1092], ["Si", 0.8333, 0.8333, 0.1092], ["Si", 0.6667, 1.0, 0.1092], ["Si", 0.8333, 0.3333, 0.1092], ["Si", 0.0, 0.6667, 0.1092], ["Si", 0.0, 0.1667, 0.1092], ["C", 0.1667, 0.6667, 0.1229], ["C", 0.3333, 0.0, 0.1229], ["C", 0.1667, 0.1667, 0.1229], ["C", 0.3333, 0.5, 0.1229], ["C", 0.5, 0.8333, 0.1229], ["C", 0.5, 0.3333, 0.1229], ["C", 0.6667, 0.6667, 0.1229], ["C", 0.8333, 0.0, 0.1229], ["C", 0.6667, 0.1667, 0.1229], ["C", 0.8333, 0.5, 0.1229], ["C", 0.0, 0.8333, 0.1229], ["C", 0.0, 0.3333, 0.1229], ["Si", 0.1667, 0.6667, 0.1638], ["Si", 0.3333, 0.0, 0.1638], ["Si", 0.1667, 0.1667, 0.1638], ["Si", 0.3333, 0.5, 0.1638], ["Si", 0.5, 0.8333, 0.1638], ["Si", 0.5, 0.3333, 0.1638], ["Si", 0.6667, 0.6667, 0.1638], ["Si", 0.8333, 0.0, 0.1638], ["Si", 0.6667, 0.1667, 0.1638], ["Si", 0.8333, 0.5, 0.1638], ["Si", 0.0, 0.8333, 0.1638], ["Si", 0.0, 0.3333, 0.1638], ["C", 1.0, 0.5, 0.1773], ["C", 0.1667, 0.8333, 0.1773], ["C", 0.0, 0.0, 0.1773], ["C", 0.1667, 0.3333, 0.1773], ["C", 0.3333, 0.6667, 0.1773], ["C", 0.3333, 0.1667, 0.1773], ["C", 0.5, 0.5, 0.1773], ["C", 0.6667, 0.8333, 0.1773], ["C", 0.5, 1.0, 0.1773], ["C", 0.6667, 0.3333, 0.1773], ["C", 0.8333, 0.6667, 0.1773], ["C", 0.8333, 0.1667, 0.1773], ["Si", 1.0, 0.5, 0.2184], ["Si", 0.1667, 0.8333, 0.2184], ["Si", 0.0, 0.0, 0.2184], ["Si", 0.1667, 0.3333, 0.2184], ["Si", 0.3333, 0.6667, 0.2184], ["Si", 0.3333, 0.1667, 0.2184], ["Si", 0.5, 0.5, 0.2184], ["Si", 0.6667, 0.8333, 0.2184], ["Si", 0.5, 1.0, 0.2184], ["Si", 0.6667, 0.3333, 0.2184], ["Si", 0.8333, 0.6667, 0.2184], ["Si", 0.8333, 0.1667, 0.2184], ["C", 0.1667, 0.6667, 0.232], ["C", 0.3333, 0.0, 0.232], ["C", 0.1667, 0.1667, 0.232], ["C", 0.3333, 0.5, 0.232], ["C", 0.5, 0.8333, 0.232], ["C", 0.5, 0.3333, 0.232], ["C", 0.6667, 0.6667, 0.232], ["C", 0.8333, 0.0, 0.232], ["C", 0.6667, 0.1667, 0.232], ["C", 0.8333, 0.5, 0.232], ["C", 0.0, 0.8333, 0.232], ["C", 0.0, 0.3333, 0.232], ["H", 0.1667, 0.6667, 0.2552], ["H", 0.3333, 0.0, 0.2552], ["H", 0.1667, 0.1667, 0.2552], ["H", 0.3333, 0.5, 0.2552], ["H", 0.5, 0.8333, 0.2552], ["H", 0.5, 0.3333, 0.2552], ["H", 0.6667, 0.6667, 0.2552], ["H", 0.8333, 0.0, 0.2552], ["H", 0.6667, 0.1667, 0.2552], ["H", 0.8333, 0.5, 0.2552], ["H", 0.0, 0.8333, 0.2552], ["H", 0.0, 0.3333, 0.2552], ["O", 0.2034, 0.5562, 0.7373], ["O", 0.3318, 0.6716, 0.963], ["O", 0.1697, 0.8343, 0.6303], ["Nb", 0.6717, 0.0266, 0.6589], ["O", 0.653, 0.1726, 0.676], ["O", 0.8522, 0.6527, 0.6298], ["O", 0.4527, 0.359, 0.6852], ["O", 0.3632, 0.1888, 0.9627], ["O", 0.3803, 0.9586, 0.8169], ["O", 0.1948, 0.4948, 0.913], ["O", 0.6969, 0.9344, 0.7918], ["Nb", 0.25, 0.0177, 0.822], ["O", 0.2864, 0.3514, 0.7447], ["O", 0.2911, 0.9594, 0.6754], ["Nb", 0.2163, 0.1528, 0.8821], ["O", 0.8774, 0.3999, 0.7398], ["La", 0.5011, 0.4041, 0.81], ["Nb", 0.3072, 0.5501, 0.8762], ["O", 0.3185, 0.1766, 0.6303], ["O", 0.1828, 0.3855, 0.6772], ["O", 0.756, 0.5179, 0.687], ["O", 0.974, 0.8385, 0.6836], ["Nb", 0.2327, 0.1538, 0.7497], ["O", 0.4615, 0.5934, 0.8479], ["Nb", 0.3185, 0.8089, 0.6617], ["Nb", 0.1187, 0.963, 0.6608], ["O", 0.6395, 0.2575, 0.8117], ["O", 0.8161, 0.833, 0.8434], ["O", 0.1108, 0.165, 0.9115], ["Nb", 0.1717, 0.6688, 0.9404], ["O", 0.0165, 0.5019, 0.9636], ["O", 0.7435, 0.9267, 0.7292], ["Nb", 0.3872, 0.5662, 0.7496], ["O", 0.8244, 0.1558, 0.9641], ["O", 0.5476, 0.6165, 0.7297], ["Nb", 0.9414, 0.4007, 0.8389], ["O", 0.4265, 0.5593, 0.7889], ["O", 0.2031, 0.9456, 0.8638], ["Nb", 0.8707, 0.7165, 0.8218], ["O", 0.3211, 0.3644, 0.8803], ["La", 0.9565, 0.2844, 0.9272], ["O", 0.8595, 0.1021, 0.8874], ["Nb", 0.1356, 0.7541, 0.8801], ["O", 0.0306, 0.8396, 0.9085], ["O", 0.9178, 0.4583, 0.8004], ["O", 0.7634, 0.8138, 0.9116], ["Nb", 0.7452, 0.3249, 0.7773], ["O", 0.1754, 0.1414, 0.6774], ["O", 0.939, 0.4257, 0.6807], ["O", 0.4544, 0.4704, 0.6305], ["O", 0.2929, 0.8098, 0.913], ["O", 0.8323, 0.1843, 0.6278], ["La", 0.5675, 0.8814, 0.9299], ["O", 0.5205, 0.5174, 0.9657], ["O", 0.0022, 0.996, 0.9639], ["Nb", 0.0424, 0.5464, 0.7196], ["O", 0.6808, 0.8816, 0.6308], ["O", 0.7087, 0.5412, 0.8385], ["O", 0.1216, 0.4423, 0.8526], ["O", 0.0114, 0.9861, 0.6285], ["Nb", 0.5257, 0.2101, 0.9347], ["La", 0.6439, 0.5939, 0.8847], ["Nb", 0.8549, 0.0411, 0.8515], ["O", 0.4973, 0.0132, 0.9627], ["O", 0.9888, 0.4777, 0.6292], ["O", 0.6159, 0.1293, 0.9119], ["O", 0.0016, 0.6468, 0.8496], ["O", 0.3601, 0.1347, 0.9043], ["O", 0.0502, 0.0095, 0.7427], ["O", 0.2871, 0.7154, 0.8623], ["La", 0.3413, 0.394, 0.9358], ["O", 0.3618, 0.1241, 0.7305], ["La", 0.5901, 0.2812, 0.7113], ["O", 0.798, 0.6914, 0.7862], ["La", 0.5685, 0.1447, 0.8616], ["O", 0.6336, 0.3971, 0.7641], ["O", 0.8795, 0.1287, 0.6753], ["Nb", 0.3187, 0.3256, 0.6591], ["O", 0.1843, 0.6679, 0.6846], ["O", 0.0681, 0.8664, 0.8098], ["O", 0.6409, 0.965, 0.8501], ["O", 0.5086, 0.8724, 0.6783], ["La", 0.476, 0.7837, 0.8181], ["Nb", 0.002, 0.3084, 0.6589], ["O", 0.285, 0.1558, 0.79], ["O", 0.5113, 0.0025, 0.6299], ["Nb", 0.8268, 0.4957, 0.6533], ["O", 0.8469, 0.6842, 0.9628], ["O", 0.1446, 0.3256, 0.9648], ["O", 0.8919, 0.2058, 0.8279], ["O", 0.6543, 0.1428, 0.7546], ["O", 0.679, 0.3556, 0.6297], ["O", 0.3783, 0.1996, 0.8438], ["O", 0.5789, 0.383, 0.9139], ["O", 0.6887, 0.84, 0.9647], ["O", 0.4682, 0.6428, 0.9038], ["O", 0.4507, 0.7878, 0.7594], ["Nb", 0.91, 0.8423, 0.9369], ["Nb", 0.6369, 0.9518, 0.7562], ["O", 0.8056, 0.3468, 0.867], ["O", 0.0309, 0.6021, 0.9083], ["O", 0.1552, 0.8053, 0.9644], ["O", 0.3272, 0.6883, 0.6297], ["O", 0.6636, 0.3195, 0.9644], ["La", 0.8499, 0.7777, 0.7293], ["O", 0.1384, 0.3114, 0.6273], ["O", 0.0686, 0.092, 0.8511], ["O", 0.0226, 0.6945, 0.7307]]}, "structure_after_r2scan": {"lattice_angstrom": [[9.228, 5.328, 0.0], [-9.228, 5.328, 0.0], [0.0, 0.0, 46.122]], "sites_fractional": [["Si", 0.9988, 0.4977, 0.5934], ["Si", 0.1657, 0.8326, 0.5945], ["Si", 0.0013, 0.9998, 0.5937], ["Si", 0.1605, 0.3302, 0.5924], ["Si", 0.3319, 0.6703, 0.5948], ["Si", 0.3302, 0.1688, 0.5952], ["Si", 0.4911, 0.497, 0.5959], ["Si", 0.6684, 0.8415, 0.5964], ["Si", 0.5005, 0.001, 0.5946], ["Si", 0.6657, 0.3359, 0.5937], ["Si", 0.8348, 0.6674, 0.5939], ["Si", 0.8326, 0.1695, 0.5927], ["C", 0.1644, 0.6664, 0.5808], ["C", 0.3328, 0.0017, 0.5818], ["C", 0.1661, 0.1668, 0.5798], ["C", 0.3294, 0.5012, 0.5811], ["C", 0.5002, 0.8346, 0.5809], ["C", 0.4983, 0.3344, 0.5814], ["C", 0.6641, 0.6678, 0.5838], ["C", 0.8349, 0.0023, 0.5808], ["C", 0.6646, 0.1685, 0.5806], ["C", 0.8328, 0.5003, 0.5801], ["C", 0.9996, 0.8325, 0.5803], ["C", 0.9979, 0.3338, 0.5792], ["Si", 0.1661, 0.6665, 0.5397], ["Si", 0.3333, 0.0004, 0.5402], ["Si", 0.1666, 0.1664, 0.5393], ["Si", 0.3328, 0.5006, 0.5399], ["Si", 0.5002, 0.8334, 0.54], ["Si", 0.4994, 0.3333, 0.54], ["Si", 0.6658, 0.6669, 0.5407], ["Si", 0.8336, 0.0002, 0.5398], ["Si", 0.6659, 0.1669, 0.5395], ["Si", 0.8334, 0.5, 0.5394], ["Si", 0.0001, 0.8329, 0.5395], ["Si", 0.9997, 0.3334, 0.5389], ["C", 0.1667, 0.5, 0.526], ["C", 0.3333, 0.8333, 0.526], ["C", 0.1667, 1.0, 0.526], ["C", 0.3333, 0.3333, 0.526], ["C", 0.5, 0.6667, 0.526], ["C", 0.5, 0.1667, 0.526], ["C", 0.6667, 0.5, 0.526], ["C", 0.8333, 0.8333, 0.526], ["C", 0.6667, 1.0, 0.526], ["C", 0.8333, 0.3333, 0.526], ["C", 0.0, 0.6667, 0.526], ["C", 0.0, 0.1667, 0.526], ["Si", 0.1667, 0.5, 0.485], ["Si", 0.3333, 0.8333, 0.485], ["Si", 0.1667, 1.0, 0.485], ["Si", 0.3333, 0.3333, 0.485], ["Si", 0.5, 0.6667, 0.485], ["Si", 0.5, 0.1667, 0.485], ["Si", 0.6667, 0.5, 0.485], ["Si", 0.8333, 0.8333, 0.485], ["Si", 0.6667, 1.0, 0.485], ["Si", 0.8333, 0.3333, 0.485], ["Si", 0.0, 0.6667, 0.485], ["Si", 0.0, 0.1667, 0.485], ["C", 0.1667, 0.6667, 0.4713], ["C", 0.3333, 0.0, 0.4713], ["C", 0.1667, 0.1667, 0.4713], ["C", 0.3333, 0.5, 0.4713], ["C", 0.5, 0.8333, 0.4713], ["C", 0.5, 0.3333, 0.4713], ["C", 0.6667, 0.6667, 0.4713], ["C", 0.8333, 0.0, 0.4713], ["C", 0.6667, 0.1667, 0.4713], ["C", 0.8333, 0.5, 0.4713], ["C", 0.0, 0.8333, 0.4713], ["C", 0.0, 0.3333, 0.4713], ["Si", 0.1667, 0.6667, 0.4304], ["Si", 0.3333, 0.0, 0.4304], ["Si", 0.1667, 0.1667, 0.4304], ["Si", 0.3333, 0.5, 0.4304], ["Si", 0.5, 0.8333, 0.4304], ["Si", 0.5, 0.3333, 0.4304], ["Si", 0.6667, 0.6667, 0.4304], ["Si", 0.8333, 0.0, 0.4304], ["Si", 0.6667, 0.1667, 0.4304], ["Si", 0.8333, 0.5, 0.4304], ["Si", 0.0, 0.8333, 0.4304], ["Si", 0.0, 0.3333, 0.4304], ["C", 1.0, 0.5, 0.4169], ["C", 0.1667, 0.8333, 0.4169], ["C", 0.0, 0.0, 0.4169], ["C", 0.1667, 0.3333, 0.4169], ["C", 0.3333, 0.6667, 0.4169], ["C", 0.3333, 0.1667, 0.4169], ["C", 0.5, 0.5, 0.4169], ["C", 0.6667, 0.8333, 0.4169], ["C", 0.5, 1.0, 0.4169], ["C", 0.6667, 0.3333, 0.4169], ["C", 0.8333, 0.6667, 0.4169], ["C", 0.8333, 0.1667, 0.4169], ["Si", 1.0, 0.5, 0.3758], ["Si", 0.1667, 0.8333, 0.3758], ["Si", 0.0, 0.0, 0.3758], ["Si", 0.1667, 0.3333, 0.3758], ["Si", 0.3333, 0.6667, 0.3758], ["Si", 0.3333, 0.1667, 0.3758], ["Si", 0.5, 0.5, 0.3758], ["Si", 0.6667, 0.8333, 0.3758], ["Si", 0.5, 1.0, 0.3758], ["Si", 0.6667, 0.3333, 0.3758], ["Si", 0.8333, 0.6667, 0.3758], ["Si", 0.8333, 0.1667, 0.3758], ["C", 0.1667, 0.6667, 0.3621], ["C", 0.3333, 0.0, 0.3621], ["C", 0.1667, 0.1667, 0.3621], ["C", 0.3333, 0.5, 0.3621], ["C", 0.5, 0.8333, 0.3621], ["C", 0.5, 0.3333, 0.3621], ["C", 0.6667, 0.6667, 0.3621], ["C", 0.8333, 0.0, 0.3621], ["C", 0.6667, 0.1667, 0.3621], ["C", 0.8333, 0.5, 0.3621], ["C", 0.0, 0.8333, 0.3621], ["C", 0.0, 0.3333, 0.3621], ["H", 0.1667, 0.6667, 0.3389], ["H", 0.3333, 0.0, 0.3389], ["H", 0.1667, 0.1667, 0.3389], ["H", 0.3333, 0.5, 0.3389], ["H", 0.5, 0.8333, 0.3389], ["H", 0.5, 0.3333, 0.3389], ["H", 0.6667, 0.6667, 0.3389], ["H", 0.8333, 0.0, 0.3389], ["H", 0.6667, 0.1667, 0.3389], ["H", 0.8333, 0.5, 0.3389], ["H", 0.0, 0.8333, 0.3389], ["H", 0.0, 0.3333, 0.3389], ["Si", 0.0013, 0.4963, 0.0006], ["Si", 0.1667, 0.8288, 0.0008], ["Si", 0.0001, 0.9988, 0.0], ["Si", 0.1616, 0.33, 0.0005], ["Si", 0.336, 0.6651, 0.0003], ["Si", 0.337, 0.1682, 0.9991], ["Si", 0.5049, 0.5021, 0.0007], ["Si", 0.6727, 0.8339, 0.9986], ["Si", 0.5002, 0.0007, 0.9979], ["Si", 0.6656, 0.3296, 1.0], ["Si", 0.8347, 0.666, 0.0], ["Si", 0.8306, 0.1631, 0.0002], ["C", 0.1683, 0.6639, 0.0142], ["C", 0.3331, 0.9988, 0.0124], ["C", 0.1682, 0.1652, 0.0127], ["C", 0.3331, 0.4978, 0.0134], ["C", 0.5032, 0.8339, 0.0118], ["C", 0.5016, 0.333, 0.0139], ["C", 0.6709, 0.6685, 0.0138], ["C", 0.8352, 0.9994, 0.0138], ["C", 0.6649, 0.1641, 0.0137], ["C", 0.8339, 0.4985, 0.0124], ["C", 0.0014, 0.8321, 0.0134], ["C", 0.9971, 0.3304, 0.0144], ["Si", 0.1671, 0.6659, 0.0548], ["Si", 0.3335, 0.0, 0.054], ["Si", 0.167, 0.1662, 0.0542], ["Si", 0.333, 0.4996, 0.0544], ["Si", 0.501, 0.8338, 0.0538], ["Si", 0.5001, 0.3329, 0.0545], ["Si", 0.6678, 0.6674, 0.0545], ["Si", 0.8335, 0.9997, 0.0544], ["Si", 0.6658, 0.1658, 0.0543], ["Si", 0.833, 0.4995, 0.0542], ["Si", 0.0, 0.8332, 0.0545], ["Si", 0.9992, 0.3327, 0.0548], ["C", 0.1667, 0.5, 0.0681], ["C", 0.3333, 0.8333, 0.0681], ["C", 0.1667, 1.0, 0.0681], ["C", 0.3333, 0.3333, 0.0681], ["C", 0.5, 0.6667, 0.0681], ["C", 0.5, 0.1667, 0.0681], ["C", 0.6667, 0.5, 0.0681], ["C", 0.8333, 0.8333, 0.0681], ["C", 0.6667, 1.0, 0.0681], ["C", 0.8333, 0.3333, 0.0681], ["C", 0.0, 0.6667, 0.0681], ["C", 0.0, 0.1667, 0.0681], ["Si", 0.1667, 0.5, 0.1092], ["Si", 0.3333, 0.8333, 0.1092], ["Si", 0.1667, 1.0, 0.1092], ["Si", 0.3333, 0.3333, 0.1092], ["Si", 0.5, 0.6667, 0.1092], ["Si", 0.5, 0.1667, 0.1092], ["Si", 0.6667, 0.5, 0.1092], ["Si", 0.8333, 0.8333, 0.1092], ["Si", 0.6667, 1.0, 0.1092], ["Si", 0.8333, 0.3333, 0.1092], ["Si", 0.0, 0.6667, 0.1092], ["Si", 0.0, 0.1667, 0.1092], ["C", 0.1667, 0.6667, 0.1229], ["C", 0.3333, 0.0, 0.1229], ["C", 0.1667, 0.1667, 0.1229], ["C", 0.3333, 0.5, 0.1229], ["C", 0.5, 0.8333, 0.1229], ["C", 0.5, 0.3333, 0.1229], ["C", 0.6667, 0.6667, 0.1229], ["C", 0.8333, 0.0, 0.1229], ["C", 0.6667, 0.1667, 0.1229], ["C", 0.8333, 0.5, 0.1229], ["C", 0.0, 0.8333, 0.1229], ["C", 0.0, 0.3333, 0.1229], ["Si", 0.1667, 0.6667, 0.1638], ["Si", 0.3333, 0.0, 0.1638], ["Si", 0.1667, 0.1667, 0.1638], ["Si", 0.3333, 0.5, 0.1638], ["Si", 0.5, 0.8333, 0.1638], ["Si", 0.5, 0.3333, 0.1638], ["Si", 0.6667, 0.6667, 0.1638], ["Si", 0.8333, 0.0, 0.1638], ["Si", 0.6667, 0.1667, 0.1638], ["Si", 0.8333, 0.5, 0.1638], ["Si", 0.0, 0.8333, 0.1638], ["Si", 0.0, 0.3333, 0.1638], ["C", 1.0, 0.5, 0.1773], ["C", 0.1667, 0.8333, 0.1773], ["C", 0.0, 0.0, 0.1773], ["C", 0.1667, 0.3333, 0.1773], ["C", 0.3333, 0.6667, 0.1773], ["C", 0.3333, 0.1667, 0.1773], ["C", 0.5, 0.5, 0.1773], ["C", 0.6667, 0.8333, 0.1773], ["C", 0.5, 1.0, 0.1773], ["C", 0.6667, 0.3333, 0.1773], ["C", 0.8333, 0.6667, 0.1773], ["C", 0.8333, 0.1667, 0.1773], ["Si", 1.0, 0.5, 0.2184], ["Si", 0.1667, 0.8333, 0.2184], ["Si", 0.0, 0.0, 0.2184], ["Si", 0.1667, 0.3333, 0.2184], ["Si", 0.3333, 0.6667, 0.2184], ["Si", 0.3333, 0.1667, 0.2184], ["Si", 0.5, 0.5, 0.2184], ["Si", 0.6667, 0.8333, 0.2184], ["Si", 0.5, 1.0, 0.2184], ["Si", 0.6667, 0.3333, 0.2184], ["Si", 0.8333, 0.6667, 0.2184], ["Si", 0.8333, 0.1667, 0.2184], ["C", 0.1667, 0.6667, 0.232], ["C", 0.3333, 0.0, 0.232], ["C", 0.1667, 0.1667, 0.232], ["C", 0.3333, 0.5, 0.232], ["C", 0.5, 0.8333, 0.232], ["C", 0.5, 0.3333, 0.232], ["C", 0.6667, 0.6667, 0.232], ["C", 0.8333, 0.0, 0.232], ["C", 0.6667, 0.1667, 0.232], ["C", 0.8333, 0.5, 0.232], ["C", 0.0, 0.8333, 0.232], ["C", 0.0, 0.3333, 0.232], ["H", 0.1667, 0.6667, 0.2552], ["H", 0.3333, 0.0, 0.2552], ["H", 0.1667, 0.1667, 0.2552], ["H", 0.3333, 0.5, 0.2552], ["H", 0.5, 0.8333, 0.2552], ["H", 0.5, 0.3333, 0.2552], ["H", 0.6667, 0.6667, 0.2552], ["H", 0.8333, 0.0, 0.2552], ["H", 0.6667, 0.1667, 0.2552], ["H", 0.8333, 0.5, 0.2552], ["H", 0.0, 0.8333, 0.2552], ["H", 0.0, 0.3333, 0.2552], ["O", 0.192, 0.5488, 0.7381], ["O", 0.331, 0.6663, 0.9637], ["O", 0.1699, 0.8326, 0.6303], ["Nb", 0.6693, 0.0233, 0.6583], ["O", 0.6503, 0.166, 0.677], ["O", 0.8495, 0.6564, 0.6298], ["O", 0.4464, 0.3667, 0.6861], ["O", 0.3556, 0.1813, 0.9631], ["O", 0.3627, 0.9407, 0.8187], ["O", 0.1885, 0.4967, 0.9157], ["O", 0.6755, 0.966, 0.7934], ["Nb", 0.2313, 0.9989, 0.8213], ["O", 0.2979, 0.3551, 0.7513], ["O", 0.2975, 0.963, 0.6746], ["Nb", 0.1918, 0.1348, 0.8843], ["O", 0.8751, 0.3985, 0.7421], ["La", 0.4635, 0.3825, 0.8041], ["Nb", 0.2831, 0.5334, 0.8756], ["O", 0.3173, 0.1755, 0.6308], ["O", 0.1775, 0.3832, 0.6778], ["O", 0.7552, 0.5203, 0.6866], ["O", 0.9801, 0.8377, 0.6815], ["Nb", 0.2234, 0.1493, 0.7471], ["O", 0.4234, 0.5592, 0.8457], ["Nb", 0.3178, 0.8062, 0.6615], ["Nb", 0.1265, 0.9682, 0.6596], ["O", 0.6048, 0.2524, 0.8092], ["O", 0.7559, 0.8388, 0.8383], ["O", 0.0999, 0.1578, 0.9149], ["Nb", 0.1685, 0.6583, 0.9417], ["O", 0.0139, 0.4976, 0.9646], ["O", 0.7359, 0.9381, 0.7313], ["Nb", 0.3827, 0.5745, 0.7491], ["O", 0.8236, 0.1582, 0.9652], ["O", 0.5337, 0.625, 0.7265], ["Nb", 0.9108, 0.4256, 0.8458], ["O", 0.44, 0.5781, 0.7879], ["O", 0.1784, 0.9361, 0.8633], ["Nb", 0.8279, 0.7498, 0.813], ["O", 0.2935, 0.3427, 0.8806], ["La", 0.9565, 0.2767, 0.9288], ["O", 0.8128, 0.0478, 0.9001], ["Nb", 0.128, 0.7567, 0.884], ["O", 0.0301, 0.848, 0.91], ["O", 0.8969, 0.4241, 0.8048], ["O", 0.7431, 0.7659, 0.9098], ["Nb", 0.7311, 0.3238, 0.7774], ["O", 0.1782, 0.1422, 0.6782], ["O", 0.9345, 0.425, 0.6815], ["O", 0.4546, 0.4706, 0.6308], ["O", 0.2852, 0.8047, 0.9126], ["O", 0.8313, 0.1843, 0.6281], ["La", 0.5697, 0.8801, 0.9256], ["O", 0.5148, 0.5128, 0.9662], ["O", 0.991, 0.9847, 0.9641], ["Nb", 0.0323, 0.5434, 0.7198], ["O", 0.6796, 0.8781, 0.6311], ["O", 0.7012, 0.5624, 0.8265], ["O", 0.0711, 0.4186, 0.8615], ["O", 0.0137, 0.9894, 0.6286], ["Nb", 0.5146, 0.2021, 0.9355], ["La", 0.6227, 0.5618, 0.8804], ["Nb", 0.8152, 0.03, 0.8608], ["O", 0.4976, 0.0091, 0.9622], ["O", 0.9871, 0.4789, 0.6297], ["O", 0.6005, 0.1248, 0.9107], ["O", 0.9977, 0.6332, 0.8542], ["O", 0.342, 0.1236, 0.9042], ["O", 0.0407, 0.0116, 0.739], ["O", 0.2714, 0.6979, 0.863], ["La", 0.3395, 0.3952, 0.9356], ["O", 0.3566, 0.1235, 0.7289], ["La", 0.5863, 0.2829, 0.7099], ["O", 0.7786, 0.7507, 0.7764], ["La", 0.5532, 0.1384, 0.8605], ["O", 0.6377, 0.4148, 0.7633], ["O", 0.8797, 0.1287, 0.6756], ["Nb", 0.3158, 0.328, 0.6586], ["O", 0.1848, 0.6704, 0.6854], ["O", 0.0361, 0.8502, 0.8118], ["O", 0.5931, 0.9366, 0.8608], ["O", 0.5076, 0.8687, 0.6783], ["La", 0.4739, 0.7795, 0.8209], ["Nb", 0.9984, 0.3083, 0.659], ["O", 0.2608, 0.1232, 0.7872], ["O", 0.5117, 0.0028, 0.6301], ["Nb", 0.8278, 0.5009, 0.6525], ["O", 0.8465, 0.6781, 0.9635], ["O", 0.1447, 0.3237, 0.9656], ["O", 0.8171, 0.1954, 0.8469], ["O", 0.6328, 0.1485, 0.7531], ["O", 0.6784, 0.3559, 0.6302], ["O", 0.3402, 0.1807, 0.8416], ["O", 0.5574, 0.3727, 0.9149], ["O", 0.6896, 0.8384, 0.9632], ["O", 0.4537, 0.6233, 0.901], ["O", 0.4373, 0.7889, 0.759], ["Nb", 0.8913, 0.8287, 0.9374], ["Nb", 0.6186, 0.9589, 0.7563], ["O", 0.7467, 0.3842, 0.867], ["O", 0.0188, 0.6059, 0.9115], ["O", 0.1587, 0.8006, 0.9651], ["O", 0.3267, 0.6854, 0.63], ["O", 0.656, 0.3148, 0.9643], ["La", 0.8354, 0.7829, 0.7236], ["O", 0.1384, 0.3123, 0.6277], ["O", 0.0137, 0.0727, 0.8581], ["O", 0.0062, 0.6872, 0.731]]}, "definitions": "The barrier for holes is the channel's valence edge less the insulator's, and that for electrons is the insulator's conduction edge less the channel's. By our own rule, the glass's valence edge passes over one filled level for every 20 anions, which in oxides usually puts it 0.2 to 0.7 eV under the highest, and with nitrogen can put it further. Its conduction edge passes over up to as many empty levels that are spread over fewer than ten atoms.", "run_times": ["r²SCAN and HSE06 on the channel's crystal (8 atoms): 8 s on 16 vCPUs (Intel Xeon).", "melt, quench and vibrations of the glass with PET-MAD, 6 runs (96 atoms): 1,632 to 2,655 s each on 4 vCPUs (AMD EPYC).", "r²SCAN relaxation of the glass in the DFT code, 6 runs (96 atoms): 173 to 681 s each on 16 vCPUs (AMD EPYC, Intel Xeon).", "levels of the glass in the DFT code, once with HSE06 and twice with dielectric-dependent PBE0, 6 runs (96 atoms): 316 to 1,322 s each on 16 vCPUs (AMD EPYC, Intel Xeon).", "melt and quench of the insulator on the channel with PET-MAD, 10 runs (276 atoms): 1,242 to 2,063 s each on 16 vCPUs (AMD EPYC).", "r²SCAN relaxation of the stack in the DFT code, 10 runs (372 atoms): 257 to 844 s each on 16 vCPUs (AMD EPYC, Intel Xeon)."]}